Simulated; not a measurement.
{"formula": "Li3MnV(PO4)3", "space_group": "P-1", "property": "magnetic ground state among collinear orders", "method": {"name": "r²SCAN+U (U = 1.7 eV on Mn and 1 eV on V)", "program": "dft", "known_error": "On oxides and halides with a U in our tests, it told rightly whether a magnet has a net moment or is an antiferromagnet in 158 of 184, missed measured ordered moments by 0.3 μB on average, and gave an order to 10 of 11 that really have none. Its competing phases and elements may have used any of our builds. Put on one zero, their energies agreed within 0.13 meV per atom in nine of ten, but about one magnetic run in fifty ended in another state."}, "notes": ["The moments are spins alone, and a site's is that within a sphere whose radius is about 0.4 of its atom's shortest bond.", "A label such as O4 counts that element's sites, in the structure's order.", "In our tests on oxides, the gap in r²SCAN with a U missed measured ones by 0.5 eV on average, and was about as often too wide as too narrow.", "With a U, an order of the d orbitals can distort a crystal far more than it really does."], "caution": "Some of these results are doubtful; see the notes after them.", "structure": {"cell": {"a": 8.399, "b": 8.426, "c": 8.848, "alpha": 90.5, "beta": 117.56, "gamma": 119.82}, "sites": [["Li", "2i", 0.0665, 0.2266, 0.1502], ["Li", "2i", 0.1886, 0.4157, 0.8531], ["Li", "2i", 0.4159, 0.835, 0.1472], ["Mn", "2i", 0.2955, 0.1474, 0.9441], ["V", "2i", 0.2971, 0.6511, 0.4468], ["P", "2i", 0.2038, 0.7393, 0.7506], ["P", "2i", 0.2146, 0.9534, 0.2494], ["P", "2i", 0.4876, 0.5331, 0.2515], ["O", "2i", 0.0291, 0.3789, 0.2878], ["O", "2i", 0.0524, 0.003, 0.2142], ["O", "2i", 0.1379, 0.7545, 0.284], ["O", "2i", 0.1935, 0.6636, 0.5834], ["O", "2i", 0.2302, 0.9316, 0.0833], ["O", "2i", 0.2861, 0.3537, 0.0878], ["O", "2i", 0.2971, 0.9522, 0.787], ["O", "2i", 0.3409, 0.3407, 0.7893], ["O", "2i", 0.3454, 0.6981, 0.9096], ["O", "2i", 0.3994, 0.6445, 0.2898], ["O", "2i", 0.421, 0.5284, 0.5861], ["O", "2i", 0.4423, 0.1044, 0.4094]], "relaxed_in": "r²SCAN+U (U = 1.7 eV on Mn and 1 eV on V)", "starting_structure": "a calculated one from the Materials Project"}, "values": {"magnetic_order": "antiferromagnetic", "kind_of_order_is_decided_in_this_method": false, "net_moment_μB_per_formula_unit": 0.0, "site_moments_μB": {"Mn": [4.24, -4.24], "V": [0.83, -0.83], "O4": [0.04, -0.04]}, "list_of_orders": [{"order": "the ground state's order (spins opposed in none of the Mn–V pairs at 4.54 Å, half of the V–V pairs at 4.90 Å and none at 4.97 Å)", "energy_meV_per_magnetic_atom": -1.0}, {"order": "spins opposed in all of the Mn–V pairs at 4.54 Å, half of the V–V pairs at 4.90 Å and all at 4.97 Å", "energy_meV_per_magnetic_atom": -0.3}, {"order": "parallel spins", "energy_meV_per_magnetic_atom": 0}, {"order": "Mn opposed to V (spins opposed in all of the Mn–V pairs at 4.54 Å, none of the V–V pairs at 4.90 Å and none at 4.97 Å)", "energy_meV_per_magnetic_atom": 9.7}]}, "ground_state": {"method": "r²SCAN+U", "program": "dft", "energy_above_hull_meV_per_atom": 26}, "notes_on_the_results": {"notes": ["By their coarse meshes of k-points, the list's energies can be several meV off.", "The crystal's relaxation began in space group R-3 with 40 atoms in the primitive cell, and didn't keep that symmetry.", "The magnetic order is undecided, since the lowest states are too close to rank with confidence. One of them has a net moment of 6.0 μB per formula unit, and the values are for another. Spins are parallel out to 4.54 Å, and opposed in half of the V–V pairs at 4.90 Å and in all of the Mn–Mn pairs at 4.91 Å. The spins form (100) layers 2.5 to 3.6 Å apart, two up and two down.", "This is the lowest state found from 34 collinear starts. The list's distances and energies, per Mn or V atom, are from rougher runs with fewer k-points, on the structure relaxed from parallel spins. With the full k-points, and relaxed only where that promised a gain, this state lies 1.0 meV per Mn or V atom below parallel spins. Relaxing this order promised next to no gain, so its structure is the one to which the parallel start relaxed. The gap depends on the order: in r²SCAN+U and on the same k-points, another state, with a net moment of 6.0 μB per formula unit, has a gap that is 0.13 eV narrower. The list leaves out further states, from +0.7 up.", "The electrons with a U may settle in several states, and this is the lowest that a search found in this cell. The orbitals with a U have less symmetry than the starting structure, and the atoms were free to follow. A run that starts from free atoms' orbitals, with high parallel spins, ends instead in a metal. That lies 9 meV per atom above the lowest state that a search of the orbitals finds, with both on a starting guess that a learned potential had relaxed and DFT hadn't."]}}